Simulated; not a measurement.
{"formula": "Ti2Cu4Zn3", "space_group": "P-3m1", "property": "Bader charges", "method": {"name": "r²SCAN, with Bader's analysis of the density", "program": "our DFT code", "known_error": "In our tests on over 100 crystals, our DFT code's and VASP's mean charges of an element differed by 0.01 e in the median, and by about 0.3 e at most, in perchlorates, where our DFT code's match a calculation with all the electrons."}, "notes": ["Sites are numbered by element in the order of the structure's list, and are given only where an element's atoms differ by 0.05 e or more.", "A Bader charge is not an oxidation state: in a salt it's usually smaller, and in an alloy it also counts how the atoms share the space.", "Our own script averages the atoms' charges, and gives any maximum of the density on a bond between two like atoms of a non-metal or metalloid to those atoms.", "Electrons between the atoms, as in an electride, count as an atom's unless the density has a maximum there."], "values": {"mean_charges_e": {"Ti": 1.36, "Cu": -0.59, "Zn": -0.12}, "charges_of_unlike_sites_e": {"Cu1": -0.51, "Cu2": -0.66, "Zn1": -0.05, "Zn2": -0.16}, "mean_basin_volumes_Å3": {"Ti": 10.3, "Cu": 14.3, "Zn": 13.7}}, "structure": {"cell": {"a": 4.194, "c": 7.82}, "sites": [["Ti", "2d", "1/3", "2/3", 0.2166], ["Cu", "2c", 0, 0, 0.3443], ["Cu", "2d", "1/3", "2/3", 0.8942], ["Zn", "1a", 0, 0, 0], ["Zn", "2d", "1/3", "2/3", 0.5718]], "relaxed_in": "r²SCAN", "starting_structure": "a calculated one from the Alexandria database"}, "ground_state": {"method": "r²SCAN", "program": "our DFT code", "energy_above_hull_meV_per_atom": 48, "magnetic_order": "none"}, "run_times": {"this_property": ["Our DFT code, r²SCAN single point with Bader charges (9 atoms, 972 k-points): 39 s on 4 vCPUs (AMD EPYC)."]}}